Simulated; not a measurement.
{"material": "Cr on O-terminated diamond(001)", "family": "contacts to diamond", "design": {"semiconductor": "diamond", "face": "(001)", "contact": "Cr", "termination": "O"}, "name": "Cr on O-terminated diamond(001)", "semiconductor": "diamond", "semiconductor_face": "(001)", "contact": "Cr", "contact_structure": "bcc", "contact_space_group": "Im-3m", "spin": "none, so any magnetic order is left out", "terminating_element": "O", "segregated_element": null, "method": "Periodic cells of alternating semiconductor and contact, each with two interfaces and its own orientation of the contact, which takes the strain. The learned potential PET-MAD chose each cell's endings and arrangement. Our DFT code then relaxed all but the semiconductor's middle in r²SCAN (PAW, 480 eV). A barrier joins r²SCAN's Fermi level to the bulk's HSE06 band edges through the electrostatic potential in that middle, with spin–orbit coupling in the valence edge. It and the interface energy are means of the cell's two interfaces. The interface energy is against the bulk semiconductor and the strained contact, whose strain energy is the learned potential's, at the chemical potentials given, which are in the middle of any range that is left free, and against the pure element for any added atoms. That with no reservoir has each cell at the potentials that favour it least, of those that the two crystals allow. A relaxation has settled once its forces are under 0.12 eV/Å and the next step promises under 0.03 eV, or once they are under 0.35 eV/Å and two steps have gained under 0.03 eV.", "check_against_measurements": {"summary": "This method failed its comparison with measurements on such contacts. Against published hole barriers of 38 contacts on bare or terminated diamond, it was 0.62 eV off (root mean square), and 0.31 eV too high on average. The difference between two contacts or terminations was 0.66 eV off, which ties with the 0.67 eV of predicting none. Compounds and interface energies are unchecked. That comparison came before terminated faces were made to keep their order, and a rerun of most of those cases was no better. The calculated gap is 5.30 eV, against a measured 5.47 (as quoted by Baumann and Nemanich, Journal of Applied Physics 83, 2072, 1998). So these values are this method's, and aren't known to be a real contact's.", "properties": {}}, "notes": ["with one cell, the barrier is that of the arrangement found, and another search could give a different one", "the interface energy includes the added atoms' binding, against their own gas or crystal, so it can be negative", "every interface is clean and at 0 K; the search lets the outer 3 to 4 Å of each crystal mix, which for a reactive metal can take up most or all of the contact, as that may be only 11 Å thick", "the search is short and can miss the lowest arrangement, and the barriers have no image lowering or band bending", "the k-mesh is shifted to leave out the zone's centre, so states at a band's very edge aren't sampled; a negative barrier means that the Fermi level lies in the band, and its size is rough", "VASP supplied the band edges' small steps from the k-mesh to the true extrema, and the spin–orbit shift", "each face has one terminating atom for each of its outer atoms, and the search favoured arrangements that keep that layer on it under the contact"], "electron_barrier_eV": 2.79, "hole_barrier_eV": 2.51, "hse06_band_gap_eV": 5.3, "interface_energy_J_per_m2": -2.3, "interface_energy_with_no_reservoir_J_per_m2": -2.3, "values_are": "means over the cells", "cells_without_a_result": 0, "barrier_standard_error_eV": 0.52, "barrier_standard_error_is": "from the 0.52 eV by which such a contact's cells usually scatter", "chemical_potentials_against_the_elements_eV": {"C": 0.0, "Cr": 0.0}, "cells": [{"contact_face": "(110)", "contact_strains_percent": [2.8, -3.1], "area_angstrom2": 50.7, "formula": "C160Cr63O16", "electron_barrier_eV": 2.79, "hole_barrier_eV": 2.51, "interface_energy_J_per_m2": -2.3, "k_mesh": [4, 4, 1], "largest_force_eV_per_angstrom": 0.33, "relaxation_settled": true, "thickest_mixed_layer_angstrom": 0.0, "contact_atoms": 63, "contact_atoms_over_3.6_angstrom_from_the_semiconductors": 45, "structure_from_the_learned_potential": {"lattice_angstrom": [[5.035, 5.035, 0.0], [-5.035, 5.035, 0.0], [0.129, -4.769, 34.212]], "species": ["Cr", "Cr", "Cr", "Cr", "Cr", "Cr", "Cr", "Cr", "Cr", "Cr", "Cr", "Cr", "Cr", "Cr", "Cr", "Cr", "Cr", "Cr", "O", "O", "O", "O", "O", "O", "O", "O", "C", "C", "C", "C", "C", "C", "C", "C", "C", "C", "C", "C", "C", "C", "C", "C", "C", "C", "C", "C", "C", "C", "C", "C", "C", "C", "C", "C", "C", "C", "C", "C", "C", "C", "C", "C", "C", "C", "C", "C", "C", "C", "C", "C", "C", "C", "C", "C", "C", "C", "C", "C", "C", "C", "C", "C", "C", "C", "C", "C", "C", "C", "C", "C", "C", "C", "C", "C", "C", "C", "C", "C", "C", "C", "C", "C", "C", "C", "C", "C", "C", "C", "C", "C", "C", "C", "C", "C", "C", "C", "C", "C", "C", "C", "C", "C", "C", "C", "C", "C", "C", "C", "C", "C", "C", "C", "C", "C", "C", "C", "C", "C", "C", "C", "C", "C", "C", "C", "C", "C", "C", "C", "C", "C", "C", "C", "C", "C", "C", "C", "C", "C", "C", "C", "C", "C", "C", "C", "C", "C", "C", "C", "C", "C", "C", "C", "C", "C", "C", "C", "C", "C", "C", "C", "C", "C", "C", "C", "C", "C", "O", "O", "O", "O", "O", "O", "O", "O", "Cr", "Cr", "Cr", "Cr", "Cr", "Cr", "Cr", "Cr", "Cr", "Cr", "Cr", "Cr", "Cr", "Cr", "Cr", "Cr", "Cr", "Cr", "Cr", "Cr", "Cr", "Cr", "Cr", "Cr", "Cr", "Cr", "Cr", "Cr", "Cr", "Cr", "Cr", "Cr", "Cr", "Cr", "Cr", "Cr", "Cr", "Cr", "Cr", "Cr", "Cr", "Cr", "Cr", "Cr", "Cr"], "cartesian_positions_angstrom": [[-0.372, 5.506, -11.827], [-2.137, 7.102, -11.829], [-3.222, 4.906, -11.748], [0.715, 7.7, -11.747], [1.261, 3.785, -11.723], [2.397, 6.079, -11.68], [0.13, 1.493, -11.683], [4.051, 4.366, -11.675], [-1.526, 3.204, -11.673], [-0.045, 3.569, -9.87], [2.566, 3.999, -9.873], [-1.541, 5.223, -9.847], [-0.974, 7.378, -9.846], [0.304, 9.433, -9.763], [-2.819, 3.176, -9.76], [0.973, 5.928, -9.746], [1.544, 1.641, -9.745], [3.773, 6.299, -9.402], [0.408, 7.579, -8.52], [-2.917, 5.015, -8.514], [0.202, 2.333, -8.432], [2.318, 5.227, -8.434], [-0.119, 4.962, -8.36], [-2.39, 7.64, -8.363], [4.638, 4.987, -8.122], [-2.131, 2.567, -8.121], [0.538, 7.553, -7.1], [-3.056, 5.028, -7.089], [0.48, 2.479, -7.07], [2.042, 5.061, -7.075], [0.395, 5.014, -7.048], [2.123, 2.54, -7.054], [2.162, 7.545, -6.973], [-4.682, 5.034, -6.978], [-2.599, 6.295, -6.279], [0.081, 6.296, -6.279], [0.072, 3.757, -6.263], [2.446, 3.791, -6.26], [0.088, 8.794, -6.225], [-2.614, 3.782, -6.216], [0.077, 1.259, -6.206], [2.436, 6.283, -6.2], [-1.258, 6.277, -5.459], [-1.259, 8.795, -5.431], [-1.263, 3.775, -5.433], [-1.258, 1.259, -5.397], [1.258, 3.782, -5.274], [1.25, 6.291, -5.259], [1.266, 1.265, -5.265], [-3.785, 3.777, -5.243], [-1.254, 5.026, -4.5], [-1.267, 7.536, -4.507], [3.782, 5.026, -4.491], [-1.264, 2.521, -4.481], [1.252, 5.039, -4.405], [1.268, 2.519, -4.41], [-3.775, 5.041, -4.402], [1.258, 7.549, -4.399], [0.0, 0.0, -3.561], [0.0, 2.518, -3.561], [-2.518, 2.518, -3.561], [-2.518, 5.036, -3.561], [2.518, 2.518, -3.561], [2.518, 5.036, -3.561], [0.0, 5.036, -3.561], [0.0, 7.553, -3.561], [0.0, 1.259, -2.67], [0.0, 3.777, -2.67], [-2.518, 3.777, -2.67], [-2.518, 6.294, -2.67], [2.518, 3.777, -2.67], [2.518, 6.294, -2.67], [0.0, 6.294, -2.67], [0.0, 8.812, -2.67], [-3.777, 3.777, -1.78], [1.259, 1.259, -1.78], [-1.259, 1.259, -1.78], [-1.259, 3.777, -1.78], [-1.259, 6.294, -1.78], [3.777, 3.777, -1.78], [1.259, 3.777, -1.78], [1.259, 6.294, -1.78], [-3.777, 5.036, -0.89], [1.259, 2.518, -0.89], [-1.259, 2.518, -0.89], [-1.259, 5.036, -0.89], [-1.259, 7.553, -0.89], [3.777, 5.036, -0.89], [1.259, 5.036, -0.89], [1.259, 7.553, -0.89], [-2.518, 2.518, 0.0], [-2.518, 5.036, 0.0], [0.0, 0.0, 0.0], [0.0, 2.518, 0.0], [0.0, 5.036, 0.0], [0.0, 7.553, 0.0], [2.518, 2.518, 0.0], [2.518, 5.036, 0.0], [-2.518, 3.777, 0.89], [-2.518, 6.294, 0.89], [0.0, 1.259, 0.89], [0.0, 3.777, 0.89], [0.0, 6.294, 0.89], [0.0, 8.812, 0.89], [2.518, 3.777, 0.89], [2.518, 6.294, 0.89], [-1.259, 1.259, 1.78], [-1.259, 3.777, 1.78], [-3.777, 3.777, 1.78], [1.259, 1.259, 1.78], [1.259, 3.777, 1.78], [1.259, 6.294, 1.78], [-1.259, 6.294, 1.78], [3.777, 3.777, 1.78], [-1.259, 2.518, 2.67], [-1.259, 5.036, 2.67], [-3.777, 5.036, 2.67], [1.259, 2.518, 2.67], [1.259, 5.036, 2.67], [1.259, 7.553, 2.67], [-1.259, 7.553, 2.67], [3.777, 5.036, 2.67], [0.0, 0.0, 3.561], [0.0, 2.518, 3.561], [-2.518, 2.518, 3.561], [-2.518, 5.036, 3.561], [2.518, 2.518, 3.561], [2.518, 5.036, 3.561], [0.0, 5.036, 3.561], [0.0, 7.553, 3.561], [0.003, 8.812, 4.438], [0.004, 6.295, 4.442], [0.008, 1.26, 4.443], [0.01, 3.774, 4.44], [-2.512, 3.775, 4.45], [2.516, 6.294, 4.454], [-2.515, 6.294, 4.455], [2.524, 3.778, 4.454], [1.245, 6.288, 5.337], [1.249, 8.81, 5.338], [-1.241, 1.258, 5.33], [-1.239, 8.809, 5.338], [1.25, 1.258, 5.341], [-1.241, 6.29, 5.338], [-1.237, 3.778, 5.331], [1.25, 3.78, 5.337], [1.249, 2.521, 6.227], [1.244, 5.032, 6.231], [1.252, 7.546, 6.225], [-1.232, 2.52, 6.223], [3.8, 5.036, 6.222], [-1.246, 5.03, 6.228], [-3.786, 5.038, 6.23], [-1.243, 7.548, 6.228], [-2.505, 2.517, 7.055], [2.522, 5.036, 7.06], [-2.509, 5.035, 7.072], [2.514, 2.506, 7.074], [0.006, 7.546, 7.159], [0.002, 10.068, 7.166], [0.013, 2.521, 7.179], [-0.009, 5.049, 7.175], [2.525, 6.298, 7.91], [-2.508, 3.774, 7.919], [2.511, 3.771, 7.923], [-2.515, 6.288, 7.942], [0.003, 8.804, 8.069], [0.004, 1.262, 8.097], [0.006, 6.294, 8.108], [0.006, 3.787, 8.116], [-3.69, 3.786, 8.872], [3.695, 3.776, 8.872], [3.69, 6.312, 8.889], [1.358, 6.283, 8.889], [-1.334, 6.307, 8.936], [-3.698, 6.282, 8.932], [-1.338, 3.777, 8.941], [1.342, 3.777, 8.944], [3.425, 5.037, 9.645], [1.62, 7.558, 9.64], [-1.649, 5.052, 9.726], [1.655, 2.5, 9.718], [-1.737, 7.587, 9.74], [-3.294, 5.009, 9.742], [-1.792, 2.519, 9.76], [1.799, 5.037, 9.757], [0.875, 7.505, 10.791], [4.174, 5.092, 10.791], [-1.127, 5.114, 11.034], [1.142, 2.44, 11.032], [-1.449, 7.74, 11.101], [-3.571, 4.847, 11.104], [-1.653, 2.497, 11.182], [1.668, 5.06, 11.18], [0.002, 8.814, 12.074], [-2.228, 4.153, 12.414], [1.572, 6.907, 12.43], [2.242, 3.405, 12.414], [3.474, 5.686, 12.431], [0.291, 4.858, 12.515], [-0.28, 2.696, 12.518], [-1.203, 6.514, 12.543], [-3.817, 6.082, 12.541], [0.274, 6.873, 14.346], [-0.266, 0.68, 14.343], [-3.65, 4.001, 14.348], [-1.379, 8.586, 14.348], [-2.514, 6.294, 14.394], [-1.964, 2.379, 14.414], [1.973, 5.173, 14.414], [-0.882, 4.574, 14.495], [0.888, 2.979, 14.495], [1.676, 7.13, 16.417], [0.553, 4.919, 16.444], [-0.552, 2.633, 16.442], [-0.0, 8.81, 16.387], [-1.118, 6.589, 16.426], [-2.244, 4.327, 16.417], [3.359, 5.453, 16.415], [2.243, 3.225, 16.417], [-3.918, 5.997, 16.426], [0.274, 6.857, 18.442], [-0.844, 4.623, 18.446], [-1.963, 2.373, 18.44], [-1.399, 8.525, 18.442], [-2.52, 6.297, 18.438], [-3.64, 4.049, 18.447], [1.955, 5.173, 18.442], [0.837, 2.937, 18.445], [-0.281, 0.687, 18.437], [-1.124, 6.572, 20.494], [-2.242, 4.35, 20.456], [1.668, 7.122, 20.468], [2.235, 3.215, 20.467], [-3.915, 6.018, 20.467], [-0.007, 8.793, 20.456], [0.553, 4.893, 20.467], [-0.572, 2.678, 20.441], [3.359, 5.426, 20.44]]}, "structure_relaxed_in_r2scan": {"lattice_angstrom": [[5.035, 5.035, 0.0], [-5.035, 5.035, 0.0], [0.134, -4.769, 34.26]], "species": ["Cr", "Cr", "Cr", "Cr", "Cr", "Cr", "Cr", "Cr", "Cr", "Cr", "Cr", "Cr", "Cr", "Cr", "Cr", "Cr", "Cr", "Cr", "O", "O", "O", "O", "O", "O", "O", "O", "C", "C", "C", "C", "C", "C", "C", "C", "C", "C", "C", "C", "C", "C", "C", "C", "C", "C", "C", "C", "C", "C", "C", "C", "C", "C", "C", "C", "C", "C", "C", "C", "C", "C", "C", "C", "C", "C", "C", "C", "C", "C", "C", "C", "C", "C", "C", "C", "C", "C", "C", "C", "C", "C", "C", "C", "C", "C", "C", "C", "C", "C", "C", "C", "C", "C", "C", "C", "C", "C", "C", "C", "C", "C", "C", "C", "C", "C", "C", "C", "C", "C", "C", "C", "C", "C", "C", "C", "C", "C", "C", "C", "C", "C", "C", "C", "C", "C", "C", "C", "C", "C", "C", "C", "C", "C", "C", "C", "C", "C", "C", "C", "C", "C", "C", "C", "C", "C", "C", "C", "C", "C", "C", "C", "C", "C", "C", "C", "C", "C", "C", "C", "C", "C", "C", "C", "C", "C", "C", "C", "C", "C", "C", "C", "C", "C", "C", "C", "C", "C", "C", "C", "C", "C", "C", "C", "C", "C", "C", "C", "O", "O", "O", "O", "O", "O", "O", "O", "Cr", "Cr", "Cr", "Cr", "Cr", "Cr", "Cr", "Cr", "Cr", "Cr", "Cr", "Cr", "Cr", "Cr", "Cr", "Cr", "Cr", "Cr", "Cr", "Cr", "Cr", "Cr", "Cr", "Cr", "Cr", "Cr", "Cr", "Cr", "Cr", "Cr", "Cr", "Cr", "Cr", "Cr", "Cr", "Cr", "Cr", "Cr", "Cr", "Cr", "Cr", "Cr", "Cr", "Cr", "Cr"], "cartesian_positions_angstrom": [[-0.389, 5.486, -11.886], [-2.132, 7.115, -11.886], [-3.205, 4.907, -11.796], [0.686, 7.698, -11.805], [1.26, 3.783, -11.756], [2.39, 6.042, -11.736], [0.125, 1.524, -11.74], [4.039, 4.335, -11.752], [-1.523, 3.229, -11.748], [-0.107, 3.531, -9.912], [2.628, 4.036, -9.914], [-1.593, 5.268, -9.859], [-0.927, 7.332, -9.857], [0.397, 9.552, -9.806], [-2.929, 3.047, -9.803], [0.912, 5.87, -9.749], [1.598, 1.695, -9.745], [3.777, 6.302, -9.483], [0.403, 7.536, -8.499], [-2.925, 5.063, -8.498], [0.214, 2.326, -8.45], [2.3, 5.238, -8.452], [-0.156, 4.954, -8.352], [-2.364, 7.647, -8.354], [4.672, 4.99, -8.156], [-2.162, 2.573, -8.156], [0.535, 7.555, -7.103], [-3.058, 5.046, -7.102], [0.489, 2.495, -7.097], [2.028, 5.073, -7.097], [0.385, 5.013, -7.059], [2.132, 2.546, -7.062], [2.165, 7.564, -6.99], [-4.688, 5.038, -6.993], [-2.597, 6.301, -6.275], [0.074, 6.298, -6.279], [0.072, 3.764, -6.266], [2.44, 3.798, -6.267], [0.087, 8.806, -6.231], [-2.611, 3.795, -6.227], [0.075, 1.269, -6.218], [2.441, 6.298, -6.217], [-1.262, 6.303, -5.452], [-1.256, 8.81, -5.436], [-1.265, 3.794, -5.436], [-1.26, 1.261, -5.408], [1.255, 3.774, -5.279], [1.25, 6.29, -5.27], [1.263, 1.262, -5.266], [-3.782, 3.777, -5.254], [-1.253, 5.049, -4.505], [-1.265, 7.556, -4.505], [3.782, 5.035, -4.493], [-1.264, 2.528, -4.5], [1.254, 5.032, -4.416], [1.263, 2.519, -4.413], [-3.775, 5.034, -4.406], [1.258, 7.553, -4.408], [0.0, 0.0, -3.561], [0.0, 2.518, -3.561], [-2.518, 2.518, -3.561], [-2.518, 5.036, -3.561], [2.518, 2.518, -3.561], [2.518, 5.036, -3.561], [0.0, 5.036, -3.561], [0.0, 7.553, -3.561], [0.0, 1.259, -2.67], [0.0, 3.777, -2.67], [-2.518, 3.777, -2.67], [-2.518, 6.294, -2.67], [2.518, 3.777, -2.67], [2.518, 6.294, -2.67], [0.0, 6.294, -2.67], [0.0, 8.812, -2.67], [-3.777, 3.777, -1.78], [1.259, 1.259, -1.78], [-1.259, 1.259, -1.78], [-1.259, 3.777, -1.78], [-1.259, 6.294, -1.78], [3.777, 3.777, -1.78], [1.259, 3.777, -1.78], [1.259, 6.294, -1.78], [-3.777, 5.036, -0.89], [1.259, 2.518, -0.89], [-1.259, 2.518, -0.89], [-1.259, 5.036, -0.89], [-1.259, 7.553, -0.89], [3.777, 5.036, -0.89], [1.259, 5.036, -0.89], [1.259, 7.553, -0.89], [-2.518, 2.518, 0.0], [-2.518, 5.036, 0.0], [0.0, 0.0, 0.0], [0.0, 2.518, 0.0], [0.0, 5.036, 0.0], [0.0, 7.553, 0.0], [2.518, 2.518, 0.0], [2.518, 5.036, 0.0], [-2.518, 3.777, 0.89], [-2.518, 6.294, 0.89], [0.0, 1.259, 0.89], [0.0, 3.777, 0.89], [0.0, 6.294, 0.89], [0.0, 8.812, 0.89], [2.518, 3.777, 0.89], [2.518, 6.294, 0.89], [-1.259, 1.259, 1.78], [-1.259, 3.777, 1.78], [-3.777, 3.777, 1.78], [1.259, 1.259, 1.78], [1.259, 3.777, 1.78], [1.259, 6.294, 1.78], [-1.259, 6.294, 1.78], [3.777, 3.777, 1.78], [-1.259, 2.518, 2.67], [-1.259, 5.036, 2.67], [-3.777, 5.036, 2.67], [1.259, 2.518, 2.67], [1.259, 5.036, 2.67], [1.259, 7.553, 2.67], [-1.259, 7.553, 2.67], [3.777, 5.036, 2.67], [0.0, 0.0, 3.561], [0.0, 2.518, 3.561], [-2.518, 2.518, 3.561], [-2.518, 5.036, 3.561], [2.518, 2.518, 3.561], [2.518, 5.036, 3.561], [0.0, 5.036, 3.561], [0.0, 7.553, 3.561], [-0.0, 8.813, 4.448], [-0.002, 6.295, 4.446], [-0.002, 1.259, 4.447], [-0.002, 3.776, 4.448], [-2.521, 3.777, 4.456], [2.514, 6.295, 4.456], [-2.525, 6.294, 4.46], [2.512, 3.777, 4.454], [1.242, 6.296, 5.34], [1.245, 8.813, 5.341], [-1.247, 1.261, 5.339], [-1.248, 8.805, 5.338], [1.239, 1.259, 5.344], [-1.246, 6.295, 5.339], [-1.246, 3.781, 5.342], [1.243, 3.773, 5.341], [1.242, 2.517, 6.23], [1.241, 5.033, 6.227], [1.243, 7.555, 6.226], [-1.24, 2.521, 6.233], [3.787, 5.033, 6.222], [-1.247, 5.04, 6.234], [-3.79, 5.037, 6.228], [-1.249, 7.547, 6.236], [-2.518, 2.517, 7.063], [2.514, 5.032, 7.067], [-2.516, 5.04, 7.074], [2.507, 2.509, 7.079], [0.006, 7.548, 7.169], [-0.004, 10.067, 7.162], [0.011, 2.51, 7.182], [-0.006, 5.034, 7.179], [2.513, 6.295, 7.915], [-2.511, 3.781, 7.92], [2.509, 3.768, 7.928], [-2.516, 6.289, 7.945], [-0.001, 8.811, 8.078], [-0.003, 1.253, 8.103], [0.005, 6.287, 8.104], [-0.001, 3.774, 8.115], [-3.694, 3.774, 8.877], [3.696, 3.766, 8.878], [3.688, 6.299, 8.89], [1.346, 6.279, 8.896], [-1.331, 6.303, 8.93], [-3.701, 6.273, 8.932], [-1.339, 3.773, 8.936], [1.336, 3.772, 8.94], [3.424, 5.033, 9.651], [1.611, 7.546, 9.655], [-1.647, 5.055, 9.721], [1.648, 2.49, 9.721], [-1.746, 7.576, 9.759], [-3.289, 4.999, 9.761], [-1.798, 2.515, 9.764], [1.798, 5.029, 9.768], [0.896, 7.496, 10.816], [4.136, 5.082, 10.814], [-1.108, 5.119, 11.015], [1.108, 2.425, 11.014], [-1.476, 7.745, 11.114], [-3.56, 4.835, 11.116], [-1.665, 2.532, 11.161], [1.667, 5.016, 11.165], [0.001, 8.807, 12.142], [-2.178, 4.198, 12.413], [1.661, 7.017, 12.461], [2.176, 3.341, 12.41], [3.379, 5.558, 12.464], [0.334, 4.802, 12.522], [-0.337, 2.74, 12.521], [-1.153, 6.54, 12.574], [-3.884, 6.039, 12.572], [0.267, 6.845, 14.406], [-0.264, 0.699, 14.412], [-3.647, 4.03, 14.395], [-1.385, 8.55, 14.4], [-2.518, 6.289, 14.415], [-1.946, 2.374, 14.462], [1.945, 5.165, 14.456], [-0.869, 4.586, 14.547], [0.871, 2.957, 14.548], [1.688, 7.128, 16.451], [0.546, 4.911, 16.471], [-0.55, 2.636, 16.474], [-0.002, 8.803, 16.433], [-1.111, 6.582, 16.486], [-2.252, 4.341, 16.449], [3.351, 5.445, 16.456], [2.25, 3.205, 16.449], [-3.926, 5.989, 16.484], [0.272, 6.85, 18.446], [-0.846, 4.616, 18.469], [-1.965, 2.372, 18.452], [-1.396, 8.524, 18.47], [-2.521, 6.298, 18.446], [-3.639, 4.041, 18.469], [1.956, 5.169, 18.458], [0.841, 2.931, 18.463], [-0.279, 0.687, 18.448], [-1.123, 6.57, 20.486], [-2.234, 4.348, 20.432], [1.662, 7.133, 20.466], [2.223, 3.211, 20.466], [-3.908, 5.998, 20.465], [-0.014, 8.792, 20.432], [0.561, 4.894, 20.46], [-0.574, 2.666, 20.443], [3.365, 5.428, 20.445]]}}], "run_times": ["structure search with the learned potential PET-MAD, 3 runs (151 to 239 atoms): 1,086 to 2,185 s each on 16 vCPUs (AMD EPYC).", "r²SCAN relaxation in our DFT code (239 atoms): 250 s on 16 vCPUs (AMD EPYC).", "r²SCAN single point in our DFT code (239 atoms): 2,002 s on 16 vCPUs (AMD EPYC)."]}